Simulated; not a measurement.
{"formula": "ZnPuF6·3H2O", "space_group": "C2/c", "property": "relaxed structure and formation energy", "method": {"name": "r²SCAN", "program": "dft", "known_error": "On compounds of Pa to Cm in our tests, with or without rVV10, it missed over 50 measured formation enthalpies by 0.07 to 0.08 eV per atom and 147 volumes by 2.2% on average."}, "notes": ["The values with spin–orbit coupling rest on a further run, with no atom moved and the spins started along c. All the others leave it out. With Pa to Cm we haven't tested the coupling's effect on the formation energy against measurement, and it can differ much between functionals and between programs.", "The hull is built from a list of measured and predicted phases of these elements, in the same method. Most of those were relaxed by a learned potential and then loosely by DFT, which in a few left the potential's cell as it was.", "In our tests the cohesive energies of Th to Cm missed by up to 1 eV per atom.", "The density takes Pu's mass number as 244.", "The formation energy leaves out zero-point energy, which matters with so much hydrogen.", "A label such as O1 counts that element's sites, in the structure's order.", "Our list of phases has no other structure of this formula, so none was compared.", "A partly filled 5f shell has several states in r²SCAN, and a calculation can end in one that is up to 0.1 eV per atom above the lowest, with another gap and another ranking of the magnetic orders.", "The moments on plutonium are the spins alone, without the orbital moment, which opposes the spin and is usually as large or larger. The real moments on plutonium, and their order, may be quite different, or they may vanish.", "Plutonium has no stable isotope, so this crystal is radioactive.", "r²SCAN can choose the wrong magnetic order, or give one to a crystal that really has none."], "caution": "Some of these results are doubtful; see the notes after them.", "values": {"formation_energy_eV_per_atom": -2.171, "energy_above_hull_meV_per_atom": 0, "cohesive_energy_eV_per_atom": 4.08, "band_gap_eV": 1.87, "gap_is_direct": true, "least_direct_gap_eV": 1.87, "density_g_per_cm3": 4.83, "volume_Å3_per_atom": 9.66, "magnetic_order": "ferromagnetic", "kind_of_order_is_decided_in_this_method": false, "net_moment_μB_per_formula_unit": 4.0, "formation_energy_with_spin_orbit_eV_per_atom": -2.18, "band_gap_with_spin_orbit_eV": 1.77, "dimensions_of_bonding": 3, "is_polar": false, "nearest_neighbours_Å": {"O–H": 0.97, "H–F": 1.68, "Zn–F": 1.99, "Pu–F": 2.23}, "neighbours": {"Zn": "4 F (2 at 1.99 and 2 at 2.02 Å) and 2 O at 2.12 Å [ZnF₄O₂ octahedron, angles 84 to 96°]", "Pu": "8 F at 2.23 to 2.35 Å and 1 O at 2.47 Å [PuF₈O tricapped trigonal prism]", "O1": "2 H at 0.97 Å (113° apart) and 1 Pu at 2.47 Å", "O2": "2 H at 0.97 and 0.98 Å (106° apart) and 1 Zn at 2.12 Å", "H1": "1 O at 0.97 Å, facing 1 O at 1.87 Å (O–H···O 160°)", "H2": "1 O at 0.97 Å, facing 1 F at 1.95 Å (O–H···F 144°)", "H3": "1 O at 0.98 Å, facing 1 F at 1.68 Å (O–H···F 167°)", "F1": "1 H at 1.95 Å (bonded to another atom) and 2 Pu at 2.31 and 2.35 Å (Pu–F–Pu 116°)", "F2": "1 Zn at 1.99 Å and 1 Pu at 2.23 Å", "F3": "1 H at 1.68 Å (bonded to another atom), 1 Zn at 2.02 Å and 1 Pu at 2.29 Å"}, "shortest_distances_of_other_pairs_Å": {"Pu–Pu": 3.95, "Zn–Pu": 3.98}, "lowest_mixture_of_other_formulas": [{"formula": "ZnF2·4H2O", "space_group": "Pca2_1", "share_of_atoms": 0.662, "formation_energy_eV_per_atom": -1.364, "structure_is_from": "the Materials Project"}, {"formula": "PuF4", "space_group": "C2/c", "share_of_atoms": 0.294, "formation_energy_eV_per_atom": -3.897, "structure_is_from": "the Materials Project"}, {"formula": "ZnF2", "space_group": "P4_2/mnm", "share_of_atoms": 0.044, "formation_energy_eV_per_atom": -2.591, "structure_is_from": "the Materials Project"}], "energy_above_that_mixture_meV_per_atom": -8}, "structure": {"cell": {"a": 12.041, "b": 6.928, "c": 7.88, "beta": 92.55}, "sites": [["Zn", "4c", 0.25, 0.25, 0], ["Pu", "4e", 0, 0.018, 0.25], ["O", "4e", 0, 0.375, 0.25], ["O", "8f", 0.1785, 0.4831, 0.5707], ["H", "8f", 0.0567, 0.4528, 0.1987], ["H", "8f", 0.1434, 0.3823, 0.5013], ["H", "8f", 0.2291, 0.4171, 0.6526], ["F", "8f", 0.0691, 0.1331, 0.5087], ["F", "8f", 0.1204, 0.2098, 0.8377], ["F", "8f", 0.1711, 0.1441, 0.2014]], "relaxed_in": "r²SCAN", "before_relaxation": {"source": "a calculated one from the Open Quantum Materials Database", "left_out_as_compressed": true, "compared_with": "the relaxed cell, which is over 3% larger"}}, "notes_on_the_results": {"notes": ["DFT reaches this structure both by itself and after a learned potential has taken the relaxation's first steps. No distortion of lower symmetry was looked for, except any that an order of spins or orbitals brings, so the crystal may be unstable against one.", "Through its 2 O and 4 F, Zn shares corners with 4 Pu. Through its 1 O and 8 F, Pu shares edges with 2 Pu, and corners with 4 Zn.", "The formation energy is relative to hcp Zn, distorted δ-Pu (not its usual form, antiferromagnetic in r²SCAN, unlike the real metal), O₂ molecules, H₂ molecules and F₂ molecules.", "The magnetic order is undecided, since the lowest states are too close to rank with confidence.", "A distortion to a lower symmetry strains the crystal by up to 0.7% and shifts atoms by up to 0.07 Å, which is averaged out in the structure that is given.", "The band gap is direct, at a point near k = (0.88, 0.01, −0.13). Both edges of the gap belong to the majority spin. The valence bands are as high at the zone-boundary point k = (1, 0, 0), to within 0.01 eV. The conduction bands are as low at a point near k = (0.39, 0.28, −0.21), to within 0.01 eV. r²SCAN puts the filled 5f levels of plutonium too high and the empty ones too low, so the real gap may be much wider than r²SCAN's, as it was by 1.5 to 2 eV in our tests of three dioxides. Here k is in the reciprocal axes of the conventional cell."]}, "run_times": {"relaxation_and_ground_state": ["The learned potential PET-OMat, first guess at the structure, which DFT may not use (34 atoms): 11 s on 4 vCPUs (Intel Xeon).", "r²SCAN single point, 23 runs (spin-polarised): from 14 s (34 atoms, 36 k-points) to 15 min (68 atoms, 72 k-points) on 16 vCPUs, summing to 61 min.", "r²SCAN relaxation, 4 runs (spin-polarised): from 93 s (34 atoms, 18 k-points, 8 steps) to 10 min (68 atoms, 18 k-points, 9 steps) on 16 vCPUs (Intel Xeon), summing to 23 min.", "r²SCAN single point with band energies, 3 runs (34 atoms, spin-polarised): from 1.8 min (3×3×3 k-mesh, bands at 19 k-points) to 4.5 min (144 k-points, bands at 126 k-points) on 16 vCPUs (Intel Xeon), summing to 10 min.", "r²SCAN+SOC single point with band energies (34 atoms, 3×3×3 k-mesh, bands at 19 k-points): 8.6 min on 16 vCPUs (Intel Xeon).", "Together these used 27 vCPU-hours."]}}